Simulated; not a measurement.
{"formula": "AgSn2Bi", "space_group": "P4/mmm", "property": "electric field gradients and quadrupole couplings", "method": {"name": "r²SCAN+rVV10", "program": "dft", "known_error": "In our tests on 74 crystals, 83 quadrupole couplings of various elements lay typically 10% from the measured ones, and within 25% four times in five, though small ones can be far off."}, "notes": ["The gradients are for atoms at rest. Vzz is the tensor's principal value of largest size. A coupling is the size of eQVzz/h, for the isotope's tabulated quadrupole moment Q (Stone, IAEA, INDC(NDS)-0833, 2021, and for Bi arXiv:2503.19488). The gradients are calculated with harder PAW data than usual, which can change the gradients at elements other than Bi by about a tenth.", "Spin–orbit coupling is left out, which can move the gradients at and beside Sn and Bi. In our tests it moved some heavy elements' by next to nothing, and Bi's in Bi₂Se₃ by over half."], "caution": "Some of these results are doubtful; see the notes after them.", "structure": {"cell": {"a": 3.242, "c": 9.622}, "sites": [["Ag", "1a", 0, 0, 0], ["Sn", "2h", 0.5, 0.5, 0.2081], ["Bi", "1b", 0, 0, 0.5]], "relaxed_in": "r²SCAN+rVV10", "starting_structure": "a calculated one from the Alexandria database"}, "values": {"sites": {"Ag": {"Vzz_1e21_V_per_m2": null}, "Sn": {"Vzz_1e21_V_per_m2": 1.16, "asymmetry": 0.0}, "Bi": {"Vzz_1e21_V_per_m2": 13.7, "asymmetry": 0.0, "Vzz_axis": "along c", "isotope": "209Bi", "quadrupole_coupling_size_MHz": 140, "highest_NQR_line_MHz": 23.4}}}, "ground_state": {"method": "r²SCAN+rVV10", "program": "dft", "energy_above_hull_meV_per_atom": 177, "magnetic_order": "none"}, "notes_on_the_results": {"notes": ["In 10²¹ V/m², Vzz comes out as +0.05 (asymmetry 0.00) at Ag. That isn't given as a value, since it changes much with the k-points.", "At Bi, a coarser mesh of k-points changes the gradient by 9%.", "By Löwdin's projections, Bi's p orbital along the axis of Vzz holds 0.97 electrons, and the two across it 1.00 each on average. These counts move charge from anions to cations, so they compare only between sites with like neighbours, and to about 0.03 electron. In our tests an imbalance of under 0.2 electron followed the gradient poorly.", "At Sn, a coarser mesh of k-points may change the gradient by up to a quarter, or by 0.04 × 10²¹ V/m² where it is small."]}, "run_times": {"this_property": ["r²SCAN+rVV10 single point with electric field gradients, 2 runs (4 atoms, 800 eV cutoff): 19 s (3,888 k-points) and 60 s (10,000 k-points) on 16 vCPUs (Intel Xeon).", "r²SCAN+rVV10 single point (4 atoms, 2,000 k-points): 16 s on 4 vCPUs (AMD EPYC).", "Together these used 22 vCPU-minutes."]}}